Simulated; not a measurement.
{"formula": "Cd4ZnO5", "space_group": "R3m", "property": "Seebeck coefficient against doping and temperature", "of": {"carriers": "electrons"}, "method": {"name": "Boltzmann equation at a constant relaxation time, on HSE06's bands with spin–orbit coupling", "program": "The DFT code and BoltzTraP2 26.3.1", "known_error": "In our tests on five undoped semimetals at 300 K, it had the wrong sign in two, and missed the measured coefficients by 8 to 79 μV/K, while it gave another, Fe₂VAl, a false gap of about 1 eV. In later tests with the DFT code on ScAs and WSi₂, whose bands overlap by over 1 eV, it had the right signs, and missed their small coefficients by up to 7 μV/K. In our tests on 16 doped crystals with gaps under 1 eV in r²SCAN, it missed 66 measured coefficients by 20 μV/K in the median, and nine in ten by under 70. Our tests had bands that were fitted to HSE06's levels at fewer k-points. Our checks add no k-points between the lines that a note describes, so a value can occasionally be off by several times what they show, above all where many bands cross near an edge, as in a supercell."}, "notes": ["Each mass is that of one parabolic band with as many electrons and the same conductivity or Seebeck coefficient.", "The values without an axis are for grains of all orientations side by side.", "While one sign of carrier conducts, the coefficient depends on how the relaxation time changes with energy, and not on its length. The second set of values has scattering in proportion to the density of states, which in doped crystals missed measurements by more, nearly always falling short, and sometimes had the wrong sign.", "The highest power factor is sought among the dopings of 10¹⁷ to 10²¹ per cm³ that give the coefficient the carriers' own sign, and leave the Fermi level within 0.5 eV of the gap.", "Doping only moves the Fermi level in the static crystal's bands, which is crude at 10²¹ per cm³. Phonon drag and polarons are left out, and whether the crystal can be so doped or so heated isn't calculated.", "The remaining notes are on the crystal's structure and ground state.", "The gap of an oxide of Zn, Cd, In or tetravalent Sn in r²SCAN is often half the real one."], "caution": "Some of these results are doubtful; see the notes after them.", "structure": {"cell": {"a": 3.489, "c": 43.648}, "sites": [["Cd", "3a", 0, 0, 0], ["Cd", "3a", 0, 0, 0.1951], ["Cd", "3a", 0, 0, 0.4025], ["Cd", "3a", 0, 0, 0.5975], ["Zn", "3a", 0, 0, 0.7985], ["O", "3a", 0, 0, 0.0499], ["O", "3a", 0, 0, 0.245], ["O", "3a", 0, 0, 0.4529], ["O", "3a", 0, 0, 0.6475], ["O", "3a", 0, 0, 0.8428]], "relaxed_in": "r²SCAN", "starting_structure": "a calculated one from the Alexandria database"}, "values": {"net_doping_per_cm3": [1e+18, 1e+19, 1e+20, 1e+21], "seebeck_coefficient_microvolt_per_K": {"300 K": [-270, -106, -29, null], "600 K": [-363, -179, -58, null], "900 K": [-418, -230, -84, null]}, "seebeck_coefficient_with_scattering_by_density_of_states_microvolt_per_K": {"300 K": [-222, -68, -10, null], "600 K": [-307, -127, -22, null], "900 K": [-358, -171, -36, null]}, "seebeck_coefficient_by_axis_microvolt_per_K": {"a": {"300 K": [-270, -106, -30, null], "600 K": [-363, -179, -59, null], "900 K": [-419, -231, -88, null]}, "c": {"300 K": [-271, -106, -29, null], "600 K": [-363, -178, -55, null], "900 K": [-417, -228, -76, null]}}, "conductivity_over_relaxation_time_1e18_per_ohm_m_s": {"300 K": [0.15, 1.4, 11, null], "600 K": [0.14, 1.3, 10, null], "900 K": [0.13, 1.3, 10, null]}, "conductivity_over_relaxation_time_by_axis_1e18_per_ohm_m_s": {"a": {"300 K": [0.15, 1.4, 10, null], "600 K": [0.14, 1.3, 10, null], "900 K": [0.13, 1.2, 10, null]}, "c": {"300 K": [0.16, 1.5, 11, null], "600 K": [0.15, 1.4, 11, null], "900 K": [0.14, 1.3, 10, null]}}, "undoped_seebeck_coefficient_microvolt_per_K": {"600 K": -768, "900 K": -508}, "undoped_seebeck_coefficient_with_scattering_by_density_of_states_microvolt_per_K": {"600 K": -867, "900 K": -565}, "undoped_seebeck_coefficient_by_axis_microvolt_per_K": {"a": {"600 K": -714, "900 K": -474}, "c": {"600 K": -878, "900 K": -576}}, "undoped_conductivity_over_relaxation_time_1e18_per_ohm_m_s": {"600 K": 0.00022, "900 K": 0.012}, "undoped_conductivity_over_relaxation_time_by_axis_1e18_per_ohm_m_s": {"a": {"600 K": 0.00022, "900 K": 0.012}, "c": {"600 K": 0.00021, "900 K": 0.012}}, "undoped_carriers_of_each_sign_per_cm3": {"600 K": 1400000000000000.0, "900 K": 8.8e+16}, "fermi_level_above_the_conduction_band_bottom_eV": {"300 K": [-0.01, 0.09, 0.36, null], "600 K": [-0.09, 0.06, 0.35, null], "900 K": [-0.18, 0.01, 0.34, null]}, "conductivity_mass_in_electron_masses": {"300 K": [0.18, 0.2, 0.26, null], "600 K": [0.2, 0.21, 0.27, null], "900 K": [0.22, 0.23, 0.28, null]}, "seebeck_mass_in_electron_masses": {"300 K": [0.17, 0.18, 0.21, null], "600 K": [0.18, 0.18, 0.21, null], "900 K": [0.19, 0.19, 0.21, null]}, "highest_power_factor_over_relaxation_time_1e10_W_per_m_K2_s": {"300 K": 1.6, "600 K": 4.5, "900 K": 8.0}, "doping_at_that_power_factor_per_cm3": {"300 K": 6e+18, "600 K": 2e+19, "900 K": 4e+19}, "seebeck_coefficient_at_that_power_factor_microvolt_per_K": {"300 K": -133, "600 K": -135, "900 K": -138}, "gap_of_these_bands_eV": 1.08}, "ground_state": {"method": "r²SCAN", "program": "dft", "energy_above_hull_meV_per_atom": 110, "magnetic_order": "none"}, "notes_on_the_results": {"notes": ["HSE06's levels were calculated at every k-point. A rough fit to them, from r²SCAN's bands, served only to choose the first of those k-points.", "The bands have a gap of 1.08 eV, against a gap of 0.12 eV in r²SCAN with spin–orbit coupling.", "The sums count the calculated bands' states within 1.2 eV of the band edges, with BoltzTraP2's limit on the Fermi function's argument (fd._FD_XMAX) set to 60. For the second set, our script finds the mean squared velocity at each energy in bins of 0.005 meV, on up to eight randomly shifted k-meshes.", "BoltzTraP2 interpolated the bands from 364 k-points that symmetry leaves distinct, and misses further points near the edges by about 1 meV. The crystal's lattice planes lie up to 14.5 Å apart, so each k-point near a band edge was put on a line of 16 across the zone, at right angles to those planes. As a check, the sums were repeated with lines of half as many, and with a Fourier series that is smoother from one line to the next, each time with other random shifts. That changes the given tables of Seebeck coefficients and conductivities by 1% or less, with a coefficient's size taken as at least 86 μV/K and at most 500.", "The undoped values hang on the gap, and the coefficient above all on the assumption that electrons and holes have the same relaxation time. At 600 and 900 K they hold only for a perfect crystal, since a real one's defects can outnumber so few carriers. At 300 K so few carriers cross the gap that they aren't given.", "A null Seebeck coefficient at one doping is where the Fermi level would lie over 0.5 eV beyond the gap, which wasn't calculated."]}, "run_times": {"this_property": ["r²SCAN+SOC single point with band energies, 5 runs (10 atoms, 169 k-points): from 7 s (bands at 3 k-points) to 14 s (bands at 18 k-points) on 16 vCPUs, summing to 56 s.", "Gaussian-process model of a hybrid's correction to the bands, 4 runs: 1 to 2 s each on 4 vCPUs (AMD EPYC), summing to 6 s.", "HSE06+SOC single point with band energies, 6 runs (10 atoms, 25 k-points, light settings): from 65 s (bands at 12 k-points) to 15 min (bands at 144 k-points) on 16 vCPUs, summing to 40 min.", "BoltzTraP2, band interpolation and Boltzmann transport, 3 runs (10 atoms, 28 bands): from 31 s to 44 s (both of those: 364 irreducible k-points) on 4 vCPUs (AMD EPYC), summing to 1.8 min.", "Together these used 11 vCPU-hours."]}}